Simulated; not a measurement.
{"formula": "Zr4CO", "space_group": "P2/m", "property": "orbital make-up of the electronic states", "method": {"name": "r²SCAN, with Löwdin's projections of the states", "program": "our DFT code", "known_error": "In our tests on 61 crystals, our DFT code and VASP agreed within 0.05 eV on a centre and 1 point on a share nine times in ten, but another choice of orbitals often changes a share by 10 to 60% of itself, and typically moves a centre by 0.1 eV, or by 0.3 for an early metal's d and 0.7 for a metal's p."}, "notes": ["Our DFT code projects the states on free atoms' orbitals, made orthogonal by Löwdin's method, and our own script averages over energy, so counts and shares are approximate.", "A shell's centre is the mean energy of the middle 80% of its filled states, over all its element's atoms, and its marks are the means around their 10% and 90% points. Its count includes its share of the bonds, so a formally empty shell has one too.", "What a shell has below the lowest energy that is counted, as in the 2s bands of N, O and F, is left out, so its count can be short.", "Energies are from the Fermi level, and states are counted down to −12 eV. A shell may have gaps between its marks, so its centre is a mean and needn't be a level. Weight in a distant band can pull a mark far out, and the centre too.", "Densities of states are of both spins, and are converged to about 5%, except beside narrow peaks and in dips. Those at the Fermi level are averaged over about 0.1 eV, so beside a steep edge they take in its tail.", "The rest of the states lies in shells that aren't named, such as most elements' outer s, or in no orbital, as between the atoms. Most metals' empty p shells aren't projected on, so their neighbours' counts and shares take in part of that weight."], "caution": "The crystal's structure or ground state is in some doubt; see the notes after the results.", "structure": {"cell": {"a": 5.304, "b": 3.318, "c": 5.691, "beta": 90.81}, "sites": [["Zr", "2m", 0.2469, 0, 0.6775], ["Zr", "2n", 0.2464, 0.5, 0.167], ["C", "1a", 0, 0, 0], ["O", "1f", 0, 0.5, 0.5]], "relaxed_in": "r²SCAN", "starting_structure": "a calculated one from the Alexandria database"}, "values": {"filled_shells": {"Zr 4d": {"electrons_per_atom": 2.8, "centre_eV": -1.88, "lower_mark_eV": -6.3, "upper_mark_eV": -0.3}, "C 2p": {"electrons_per_atom": 3.3, "centre_eV": -3.42, "lower_mark_eV": -4.2, "upper_mark_eV": -1.7}, "O 2p": {"electrons_per_atom": 4.9, "centre_eV": -6.76, "lower_mark_eV": -7.1, "upper_mark_eV": -5.6}}, "states_at_the_fermi_level_per_eV_per_atom": 0.7, "mean_states_per_eV_per_atom_in_ranges_from_the_fermi_level": {"−1.5 to 0 eV": 0.87, "−0.3 to 0 eV": 0.85, "0 to 0.3 eV": 0.55, "0 to 1.5 eV": 0.44}, "shares_at_the_fermi_level_percent": {"Zr 4d": 83, "C 2p": 4, "O 2p": 2, "the rest": 11}, "states_at_the_fermi_level_per_eV_per_atom_of_its_element": {"Zr 4d": 0.88, "C 2p": 0.16, "O 2p": 0.088}}, "ground_state": {"method": "r²SCAN", "program": "our DFT code", "energy_above_hull_meV_per_atom": 68, "magnetic_order": "ferromagnetic", "kind_of_order_is_decided_in_this_method": false}, "notes_on_the_results": {"notes": ["Within 1.5 eV of the Fermi level the density of states, per eV and atom and averaged over about 0.1 eV, is highest (1.10) at −0.85 eV. It stays above half of that from −1.83 to +0.13 eV, which reaches beyond those 1.5 eV. Within 1.5 eV of the Fermi level it is lowest (0.27) at +0.65 eV.", "The remaining notes are on the crystal's structure and ground state.", "The magnetic order is undecided, since the lowest states are too close to rank with confidence. DFT often gives a metal weak moments that the real one lacks, so this one's may not be real."]}, "run_times": {"this_property": ["Our DFT code, r²SCAN single point with density of states, 2 runs (6 atoms, 3,120-point k-mesh for the density of states, spin-polarised): 48 s (462 k-points) and 1.8 min (1,600 k-points) on 16 vCPUs (AMD EPYC)."]}}